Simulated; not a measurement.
{"formula": "LiLuPdSi", "space_group": "F-43m", "property": "Bader charges", "method": {"name": "r²SCAN, with Bader's analysis of the density", "program": "our DFT code", "known_error": "In our tests on over 100 crystals, our DFT code's and VASP's mean charges of an element differed by 0.01 e in the median, and by about 0.3 e at most, in perchlorates, where our DFT code's match a calculation with all the electrons."}, "notes": ["A Bader charge is not an oxidation state: in a salt it's usually smaller, and in an alloy it also counts how the atoms share the space.", "Our own script averages the atoms' charges, and gives any maximum of the density on a bond between two like atoms of a non-metal or metalloid to those atoms.", "The remaining notes are on the crystal's structure and ground state.", "In an intermetallic compound, boride, carbide or silicide of a transition metal, the gap in r²SCAN can be too wide as well as too narrow."], "values": {"mean_charges_e": {"Li": 0.84, "Lu": 1.51, "Pd": -1.36, "Si": -0.99}, "mean_basin_volumes_Å3": {"Li": 3.3, "Lu": 14.6, "Pd": 22.4, "Si": 23.1}}, "structure": {"cell": {"a": 6.331}, "sites": [["Li", "4a", 0, 0, 0], ["Lu", "4c", 0.25, 0.25, 0.25], ["Pd", "4b", 0.5, 0.5, 0.5], ["Si", "4d", 0.75, 0.75, 0.75]], "relaxed_in": "r²SCAN", "starting_structure": "a calculated one from the Open Quantum Materials Database"}, "ground_state": {"method": "r²SCAN", "program": "our DFT code", "energy_above_hull_meV_per_atom": 54, "magnetic_order": "none"}, "run_times": {"this_property": ["Our DFT code, r²SCAN single point with Bader charges (4 atoms, 9×9×9 k-mesh): 14 s on 4 vCPUs (Intel Xeon)."]}}